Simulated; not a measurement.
{"formula": "Ca6MoO8", "space_group": "I4/mmm", "property": "electronic permittivity and Born charges", "method": {"name": "HSE06 perturbation theory, with the ions held, on the structure from r²SCAN+U (U = 2.7 eV on Mo), in its magnetic order", "program": "dft", "known_error": "In our tests of HSE06 on 15 magnetic insulators, beside four in which it gave no value or didn't finish, the electronic permittivity was typically 6% from the measured one, and no crystal's mean error was much over 10%, except in two compounds of Eu, whose values were 20 and 51% too high, but no tested crystal had a moment on a 4d or 5d metal."}, "notes": ["The indices and the reflectance, at normal incidence, hold well below the gap and above the vibrations, and the polarisability is by Clausius and Mossotti's relation. A single permittivity is a mean over directions, and the single index and the reflectance follow from the mean electronic permittivity. The principal indices are listed lowest first, and the birefringence is their spread.", "Tensors have x along a and y in the plane of a and b, and a Born tensor is that of the atom at its site's listed position, with a row for each direction of the field. An element's sites are numbered in the structure's order.", "The structure's stability wasn't tested in HSE06.", "The remaining notes are on the crystal's structure and ground state.", "The gap in r²SCAN+U may be too narrow, but a U on Mo or W can also open a gap in a crystal that is really a metal.", "r²SCAN+U can choose the wrong magnetic order, or give one to a crystal that really has none.", "With a U, an order of the d orbitals can distort a crystal far more than it really does."], "structure": {"cell": {"a": 6.682, "c": 9.524}, "sites": [["Ca", "4c", 0, 0.5, 0], ["Ca", "8f", 0.25, 0.25, 0.25], ["Mo", "2a", 0, 0, 0], ["O", "4d", 0, 0.5, 0.25], ["O", "4e", 0, 0, 0.225], ["O", "8h", 0.2166, 0.2166, 0]], "relaxed_in": "r²SCAN+U (U = 2.7 eV on Mo)", "starting_structure": "a calculated one from the Alexandria database"}, "values": {"electronic_permittivity": 3.42, "refractive_index": 1.85, "principal_refractive_indices": [1.839, 1.855, 1.855], "birefringence": 0.016, "reflectance_below_the_gap": 0.089, "electronic_polarisability_Å3_per_formula_unit": 22.7, "electronic_permittivity_tensor": [[3.44, 0, 0], [0, 3.44, 0], [0, 0, 3.38]], "born_charges_e": [{"site": "Ca1", "mean": 2.34, "tensor": [[1.48, 0, 0], [0, 3.16, 0], [0, 0, 2.38]]}, {"site": "Ca2", "mean": 2.33, "tensor": [[2.36, 0.03, 0.59], [0.03, 2.36, 0.59], [0.56, 0.56, 2.25]]}, {"site": "Mo", "mean": 3.84, "tensor": [[4.24, 0, 0], [0, 4.24, 0], [0, 0, 3.03]]}, {"site": "O1", "mean": -2.25, "tensor": [[-2.25, 0, 0], [0, -2.25, 0], [0, 0, -2.23]]}, {"site": "O2", "mean": -2.18, "tensor": [[-1.98, 0, 0], [0, -1.98, 0], [0, 0, -2.6]]}, {"site": "O3", "mean": -2.24, "tensor": [[-2.47, -0.42, 0], [-0.42, -2.47, 0], [0, 0, -1.78]]}]}, "ground_state": {"method": "r²SCAN+U", "program": "dft", "energy_above_hull_meV_per_atom": 9, "magnetic_order": "antiferromagnetic"}, "notes_on_the_results": {"notes": ["The remaining notes are on the crystal's structure and ground state.", "The crystal's structure is within 0.1 Å of space group Fm-3m.", "The crystal's relaxation began in space group Fm-3m with 15 atoms in the primitive cell, and didn't keep that symmetry."]}, "run_times": {"this_property": ["HSE06 single point (30 atoms, 18 k-points, spin-polarised): 4.2 min on 16 vCPUs (AMD EPYC).", "HSE06 DFPT permittivity and Born charges with their ground state (30 atoms, 18 k-points, spin-polarised): 21 min on 32 vCPUs (AMD EPYC).", "Together these used 12 vCPU-hours."]}}